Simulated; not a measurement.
{"formula": "CuMnSb2Se5", "space_group": "Cmc2_1", "property": "electric field gradients and quadrupole couplings", "method": {"name": "r²SCAN+rVV10", "program": "dft", "known_error": "In our tests on 74 crystals, none a known magnet or with a U, 83 quadrupole couplings lay typically 10% from the measured ones, but small ones can be far off, and in four salts with nearly degenerate d orbitals Fe's Mössbauer splittings were mostly 1.6 to 3 times too large."}, "notes": ["The gradients are for atoms at rest. Vzz is the tensor's principal value of largest size. A coupling is the size of eQVzz/h, for the isotope's tabulated quadrupole moment Q (Stone, IAEA, INDC(NDS)-0833, 2021). A site's number counts its element's sites in the structure's order.", "Spin–orbit coupling is left out, which can move the gradients at and beside Sb. In our tests it moved some heavy elements' by next to nothing, and Bi's in Bi₂Se₃ by over half.", "The gradients are those of the magnetic state, whose order, uneven filling of the orbitals or slight distortion can give a site a gradient or an asymmetry that the structure's symmetry forbids. Where it makes a site's atoms differ, the largest is given. An NQR line leaves out the hyperfine field of that order, which would split it.", "The remaining notes are on the crystal's structure and ground state.", "A non-collinear magnetic order, of which none was calculated, may be lower.", "Without a U, r²SCAN+rVV10 can turn an insulating sulfide or selenide with moments into a metal, as r²SCAN did GaV₄S₈ in our tests, though most such metals had no gap in HSE06 either.", "r²SCAN+rVV10 can give a metal moments that are too large, or that the real one lacks, and can choose the wrong order."], "caution": "Some of these results are doubtful; see the notes after them.", "structure": {"cell": {"a": 3.833, "b": 18.411, "c": 12.168}, "sites": [["Cu", "4a", 0, 0.0863, 0], ["Mn", "4a", 0, 0.2972, 0.4602], ["Sb", "4a", 0, 0.3539, 0.801], ["Sb", "4a", 0, 0.4145, 0.1974], ["Se", "4a", 0, 0.0127, 0.1674], ["Se", "4a", 0, 0.1485, 0.453], ["Se", "4a", 0, 0.2098, 0.8141], ["Se", "4a", 0, 0.1995, 0.0986], ["Se", "4a", 0, 0.4546, 0.4038]], "relaxed_in": "r²SCAN+rVV10", "starting_structure": "a calculated one from the Alexandria database"}, "values": {"sites": {"Cu": {"Vzz_1e21_V_per_m2": -1.3, "asymmetry": 0.97, "isotope": "63Cu", "quadrupole_coupling_size_MHz": 6.92, "highest_NQR_line_MHz": 3.97}, "Mn": {"Vzz_1e21_V_per_m2": -1.05, "asymmetry": 0.63, "isotope": "55Mn", "quadrupole_coupling_size_MHz": 8.4, "highest_NQR_line_MHz": 2.37}, "Sb1": {"Vzz_1e21_V_per_m2": -15.5, "asymmetry": 0.21, "isotope": "121Sb", "quadrupole_coupling_size_MHz": 204, "highest_NQR_line_MHz": 60.6}, "Sb2": {"Vzz_1e21_V_per_m2": -18.6, "asymmetry": 0.12, "isotope": "121Sb", "quadrupole_coupling_size_MHz": 245, "highest_NQR_line_MHz": 73.2}, "Se1": {"Vzz_1e21_V_per_m2": -31.0, "asymmetry": 0.05}, "Se2": {"Vzz_1e21_V_per_m2": -27.1, "asymmetry": 0.13}, "Se3": {"Vzz_1e21_V_per_m2": 18.1, "asymmetry": 0.08}, "Se4": {"Vzz_1e21_V_per_m2": -9.84, "asymmetry": 0.16}, "Se5": {"Vzz_1e21_V_per_m2": 22.7, "asymmetry": 0.08}}}, "ground_state": {"method": "r²SCAN+rVV10", "program": "dft", "energy_above_hull_meV_per_atom": 49, "magnetic_order": "ferromagnetic"}, "notes_on_the_results": {"notes": ["By Löwdin's projections, Cu's d orbitals hold 9.72 electrons, and dxy + dx²−y² − (dxz + dyz)/2 − dz² is +0.04, with z along the axis of Vzz. These counts move charge from anions to cations, so they compare only between sites with like neighbours, and to about 0.03 electron. A positive imbalance makes Vzz more positive, but uneven p orbitals, which aren't counted, often outweigh it.", "At Mn, Sb1, Sb2, Se1, Se2, Se3, Se4 and Se5, a coarser mesh of k-points may change the gradient by up to a quarter, or by 0.04 × 10²¹ V/m² where it is small.", "Where the asymmetry is near 1, Vzz's sign and axis say little.", "The remaining notes are on the crystal's structure and ground state.", "The crystal's relaxation moved far from the starting structure."]}, "run_times": {"this_property": ["r²SCAN+rVV10 single point with electric field gradients, 2 runs (18 atoms, spin-polarised): 3.5 min (240 k-points) and 4.7 min (540 k-points) on 16 vCPUs (AMD EPYC).", "r²SCAN+rVV10 single point (18 atoms, 320 k-points, spin-polarised): 4.0 min on 16 vCPUs (AMD EPYC).", "Together these used 3.2 vCPU-hours."]}}